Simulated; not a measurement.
{"formula": "NaCdIn2(PO4)3", "space_group": "C2/c", "property": "spin–orbit splittings at the band edges", "method": {"name": "r²SCAN with spin–orbit coupling", "program": "dft", "known_error": "In our tests on 11 semiconductors with no atom heavier than tellurium, r²SCAN's split-off energies were typically 5% under the measured ones (in Carrier and Wei, arXiv:cond-mat/0403409), while its gaps are usually too narrow, and its spin splittings have had only one test against measurement (Sakano et al., arXiv:1205.3005)."}, "notes": ["The bands, and so the gap, were made self-consistent with spin–orbit coupling, with no atom moved.", "The crystal has an inversion, which with time reversal keeps every level twofold, so no band's spins are split.", "Coordinates of k are in the reciprocal axes of the conventional cell.", "The remaining notes are on the crystal's structure and ground state.", "The gap in r²SCAN is typically 20 to 30% too narrow, by our tests."], "structure": {"cell": {"a": 12.568, "b": 12.994, "c": 6.599, "beta": 115.32}, "sites": [["Na", "4a", 0, 0, 0], ["Cd", "4e", 0, 0.2378, 0.25], ["In", "8f", 0.2199, 0.3499, 0.131], ["P", "4e", 0, 0.7873, 0.25], ["P", "8f", 0.2443, 0.3901, 0.6364], ["O", "8f", 0.0471, 0.282, 0.9606], ["O", "8f", 0.0932, 0.1401, 0.7351], ["O", "8f", 0.1257, 0.1009, 0.3151], ["O", "8f", 0.1732, 0.3373, 0.4064], ["O", "8f", 0.1914, 0.4943, 0.6458], ["O", "8f", 0.2298, 0.3192, 0.8151]], "relaxed_in": "r²SCAN", "starting_structure": "a measured one from the Crystallography Open Database"}, "values": {"r²SCAN_gap_without_the_coupling_eV": 3.97, "r²SCAN_gap_with_the_coupling_eV": 3.97, "valence_top_at": "near k = (0.17, 0, −0.33)", "conduction_bottom_at": "Γ", "valence_spin_splitting_meV": 0, "valence_spin_splitting_coefficient_α_eV_Å": 0, "conduction_spin_splitting_meV": 0, "conduction_spin_splitting_coefficient_α_eV_Å": 0}, "ground_state": {"method": "r²SCAN", "program": "dft", "energy_above_hull_meV_per_atom": 0, "magnetic_order": "none"}, "notes_on_the_results": {"notes": ["Without the coupling, neither edge is a threefold level that lies clear of the other bands, so no split-off energy is given."]}, "run_times": {"this_property": ["r²SCAN+SOC single point with band energies (38 atoms, 24 k-points, with a search for the band edges over many further k-points): 38 s on 16 vCPUs (AMD EPYC)."]}}